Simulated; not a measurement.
{"formula": "Dy(OH)3", "space_group": "P6_3/m", "property": "lattice thermal conductivity", "of": {"temperature_K": 600}, "method": {"name": "the phonons' Boltzmann equation with three-phonon, four-phonon and isotope scattering, and wave-like tunnelling between branches, on forces from r²SCAN", "program": "Our DFT code, phono3py 4.13 and FourPhonon 1.3, with our own scripts for the force constants", "known_error": "In our tests near 300 K, some in PBEsol, crystals that were too anharmonic for this method or had imaginary modes came out at 0.3 to 4 times the measured value."}, "notes": ["Wavevectors q are in the reciprocal axes of the conventional cell.", "Our tests of these vibrations against measurement had no crystal with a partly filled 4f shell in the core.", "The remaining notes are on the crystal's structure and ground state.", "Dy is calculated as trivalent, with its 4f electrons held in the core, so their moment and levels are left out. Its PAW file is pslibrary's, regenerated with an added f projector that was set by agreement with VASP.", "The gap in r²SCAN is usually too narrow, but the 4f levels that are left out, above all Pr's and Tb's, can really lie inside a wide gap, and make the real one narrower still."], "caution": "Some of these results are doubtful; see the notes after them.", "structure": {"cell": {"a": 6.253, "c": 3.527}, "sites": [["Dy", "2c", "1/3", "2/3", 0.25], ["O", "6h", 0.3955, 0.0837, 0.25], ["H", "6h", 0.2762, 0.1381, 0.25]], "relaxed_in": "r²SCAN", "starting_structure": "a measured one from the Crystallography Open Database"}, "values": {"conductivity_W_per_m_K": null}, "ground_state": {"method": "r²SCAN", "program": "our DFT code", "energy_above_hull_meV_per_atom": 0, "magnetic_order_without_4f_moments": "none"}, "notes_on_the_results": {"notes": ["The conductivity isn't settled, since at 600 K the calculated widths of its phonons are on average 96.5% of their frequencies, counting none as over 100%, and we trust this perturbation theory only up to 8%. Without four-phonon scattering, whose calculated rates are unsure once they are so high, the mean width would be 12.0%. The fitted force constants give no imaginary phonon.", "The solution itself came to 1.51 W/(m K), as a mean over directions. That and the figures below may be far off, and count as no values. In our tests, crystals that were too anharmonic mostly came out at 0.4 to 0.9 times their measured conductivities, but CuI at 4 times. The force constants were fitted to the forces in 86 randomly displaced supercells, with Born charges found by perturbation theory in our DFT code with r²SCAN.", "By direction, the solution came to 2.13 W/(m K) in the plane of a and b, and 0.27 along c.", "The heat capacity is 3.80 MJ/(m³ K). In displacements as large as classical thermal motion's, the cubic forces are 26% of the harmonic ones. The strongest bonds set that figure, which says little of a loosely held atom. Over all the modes, most of which carry little heat, the phonons' widths are on average 96.5% of their frequencies, and would be 12.0% without four-phonon scattering. Four-phonon collisions make 86% of the scattering of those that carry the heat.", "Half of the heat is carried by phonons below 72 cm⁻¹, and nine tenths below 282, in a spectrum that reaches 3800 and whose widest gap runs from 830 to 3785. Half is carried by free paths of over 0.31 nm, in modes that hold 0.60% of the heat capacity. Half is carried by phonons that are faster than 2.4 km/s, and half by those that live longer than 0.15 ps. These medians follow whichever modes still carry the heat, so more scattering can raise them. Those figures are of the mean over directions. In the worst one, half of the heat is carried by modes that hold 1.8% of the heat capacity, and the carriers' velocities have a median component that way of 2.1 km/s, and their lifetimes a median of 0.03 ps. In the best, those are 0.11%, 2.2 km/s and 0.52 ps.", "By frequency, in steps of 50 cm⁻¹ from zero, the shares of the heat are 29, 36, 15, 5, 2, 4, 3 and 2%, with 4% above 400. By branch, counted from the lowest at each wavevector, the first 6 carry 11, 13, 42, 5, 9 and 5%, and the other 36 together 15%.", "These are the 8 modes with the largest shares of the heat on this mesh of 539 wavevectors, each with its number of equivalent wavevectors, its frequency, speed and lifetime, and their joint share: branch 3 at q = (1/7, 0, 0), ×6, 39 cm⁻¹, 4.2 km/s, 0.63 ps, 13.6%; branch 3 at q = (1/7, 1/7, 0), ×6, 63 cm⁻¹, 3.2 km/s, 1.1 ps, 10.4%; branch 3 at q = (2/7, 0, 0), ×6, 72 cm⁻¹, 3.3 km/s, 0.63 ps, 5.8%; branch 1 at q = (1/7, 0, 0), ×6, 21 cm⁻¹, 2.3 km/s, 0.93 ps, 5.7%; branch 2 at q = (1/7, 1/7, 1/11), ×12, 45 cm⁻¹, 2.5 km/s, 0.20 ps, 2.2%; branch 3 at q = (1/7, 2/7, 0), ×6, 87 cm⁻¹, 2.4 km/s, 0.40 ps, 1.8%; branch 3 at q = (0, 0, 1/11), ×2, 48 cm⁻¹, 5.5 km/s, 0.12 ps, 1.6%; branch 3 at q = (0, 0, 2/11), ×2, 93 cm⁻¹, 5.0 km/s, 0.18 ps, 1.3%. The modes nearest Γ also stand for the longer waves that the mesh misses, so their shares, and those of the lowest frequencies, depend on the mesh. The four-phonon rates are sampled at random, so the lifetime and share of a mode that is scattered mostly that way can be far off.", "It would be 85% higher without four-phonon scattering, the same with one isotope of each element, and the same by relaxation times. Tunnelling between modes gives 96% of it, or 1.4 W/(m K), which is left out of the shares of the heat above. In grains of 100 nm, whose walls scatter every phonon, it is 1.50 W/(m K), or 99% as much. Of the heat in those grains, tunnelling aside, half is carried below 72 cm⁻¹ and nine tenths below 284, and the lowest three branches carry 65%. With the bulk crystal's tunnelling, the conductivity within such a grain is 2.12 W/(m K) along a, 2.12 along b and 0.27 along c. Tunnelling isn't calculated again for the mean values without four-phonon scattering, with one isotope of each element and in grains, but is held at 1.4 W/(m K).", "By the fitted force constants, the lowest optical mode at Γ is 116 cm⁻¹, moving the atoms mostly along c, with 97% of its kinetic energy on Dy; and the lowest mode of the waves that double the cell, at M, is 49 cm⁻¹, moving the atoms mostly perpendicular to c, with 77% of its kinetic energy on Dy and 22% on O.", "At 600 K its phonons are strongly damped. Heat then also shifts their frequencies, which is left out, and can change the value by a third or more. The widths and the four-phonon share may be too high, and the conductivity too low, since the crystal has stiff bonds, with phonons up to 3800 cm⁻¹, and where such bonds swing, as in a molecular ion, this method can overstate four-phonon scattering. The 4f levels of Dy, which scatter phonons and hold heat in a real crystal, are left out. Hydrogen's zero-point motion is large, and its effect on the force constants is left out. In our test, r²SCAN gave LiH 1.5 times its measured conductivity, and NaH 3 times a pressed pellet's.", "A separate calculation of its harmonic spectrum, by frozen waves, found no imaginary mode at its own wavevectors.", "The remaining notes are on the crystal's structure and ground state.", "Learned potentials relaxed some other structures of this formula and put them higher, and DFT didn't calculate them, so one may still be lower."]}, "run_times": {"this_property": ["Drawing of randomly displaced supercells: 2 s on 4 vCPUs (AMD EPYC).", "Our DFT code, r²SCAN single point, 52 runs: from 9 s (42 atoms, 2×2×2 k-mesh) to 25 s (56 atoms, 2×2×2 k-mesh) on 4 vCPUs (AMD EPYC), summing to 12 min.", "Our DFT code, r²SCAN single point, 38 runs (70 atoms): from 7 s (2×2×2 k-mesh) to 19 s (9 k-points) on 16 vCPUs (AMD EPYC), summing to 6.3 min.", "Our DFT code, r²SCAN DFPT permittivity and Born charges with their ground state (14 atoms, 112 k-points): 32 s on 16 vCPUs (AMD EPYC).", "phono3py and FourPhonon, phonon Boltzmann transport with three-phonon scattering and randomly sampled four-phonon processes, after a fit of force constants to given forces (14 atoms, 539 three-phonon q-points): 3.2 min on 16 vCPUs (AMD EPYC).", "Together these used 3.5 vCPU-hours."]}}